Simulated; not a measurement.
{"formula": "Bi3AlO6", "space_group": "Cmc2_1", "property": "lattice thermal conductivity", "of": {"temperature_K": 300}, "method": {"name": "harmonic phonons by finite displacements in r²SCAN", "program": "Our DFT code for the forces and phonopy 4.13 for the interpolation, with our own scripts for the force constants and sums", "known_error": "In our tests of r²SCAN, 11 of 136 crystals with a measured structure had an imaginary mode, and in 7 crystals whose lowest mode was at 20i to 73i cm⁻¹, VASP's lay within 9 cm⁻¹ of it."}, "notes": ["The vibrations are calculated without spin–orbit coupling, which can shift them with such heavy atoms.", "The remaining notes are on the crystal's structure and ground state.", "With spin–orbit coupling a gap in r²SCAN is usually too narrow, so it needn't be nearer the real one than the gap without."], "caution": "Some of these results are doubtful; see the notes after them.", "values": {"conductivity_W_per_m_K": null}, "structure": {"cell": {"a": 9.379, "b": 11.699, "c": 5.453}, "sites": [["Bi", "4a", 0, 0.1037, 0], ["Bi", "8b", 0.1919, 0.3851, -0.0128], ["Al", "4a", 0, 0.3031, 0.5456], ["O", "4a", 0, 0.2757, 0.2301], ["O", "4a", 0, 0.4387, 0.6906], ["O", "8b", 0.1574, 0.246, 0.6874], ["O", "8b", 0.1538, 0.028, 0.2507]], "relaxed_in": "r²SCAN", "starting_structure": "a calculated one from the Alexandria database"}, "ground_state": {"method": "r²SCAN", "program": "our DFT code", "energy_above_hull_meV_per_atom": 85, "magnetic_order": "none"}, "notes_on_the_results": {"notes": ["No conductivity was calculated, since the Boltzmann equation needs every phonon to be real.", "There are imaginary modes at 4 of the 6 wavevectors that were calculated. The lowest calculated mode is 121i cm⁻¹ at Γ. It has 79% of its kinetic energy on O and 17% on Bi. O moves furthest. So the crystal would distort at 0 K, unless zero-point motion prevents it. Heat can make such a structure stable, which harmonic phonons can't show.", "The remaining notes are on the crystal's structure and ground state.", "Without spin–orbit coupling, a wide gap in r²SCAN of an oxide of Bi is typically within about 10% of the measured edge of absorption."]}, "run_times": {"this_property": ["Our DFT code, r²SCAN single point (20 atoms, 64 k-points): 26 s on 4 vCPUs (AMD EPYC).", "Our DFT code, r²SCAN single point, 145 runs: from 8 s (20 atoms, 64 k-points) to 55 s (40 atoms, 32 k-points) on 16 vCPUs, summing to 73 min.", "Our DFT code, r²SCAN DFPT permittivity and Born charges with their ground state (20 atoms, 32 k-points, further k-points of its own for the field's response): 37 s on 4 vCPUs (Intel Xeon 6975P-C).", "phonopy, phonon spectrum and thermal properties from given force constants (20 atoms): 6 s on 4 vCPUs (AMD EPYC).", "phonopy, phonon density of states from given force constants (20 atoms): 3 s on 4 vCPUs (AMD EPYC).", "Together these used 20 vCPU-hours."]}}